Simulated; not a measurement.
{"formula": "Ba8AuIn2", "space_group": "C2/m", "property": "plasma frequency and Fermi velocity", "method": {"name": "r²SCAN", "program": "The DFT code and BoltzTraP2 26.3.1", "known_error": "In our tests on 28 metals, its plasma frequencies missed the measured ones by 13% in the median and were mostly too high, most of all in the magnets Fe and FeSn, at 1.7 and 2.6 times the measured."}, "notes": ["BoltzTraP2 interpolated the bands from 352 irreducible k-points. The sums over the Fermi surface are at 300 K, without spin–orbit coupling. The plasma frequency is Drude's, unscreened. All electrons are taken to have one mean free path λ, which isn't calculated. Correlations that make electrons heavier are left out.", "These are the figures of the magnetic order that is given, and can change much with that order."], "caution": "The crystal's structure or ground state is in some doubt; see the notes after the results.", "values": {"plasma_frequency_eV": 1.29, "rms_fermi_velocity_1e5_m_per_s": 2.12, "resistivity_times_mean_free_path_1e-16_ohm_m2": 65.9, "lowest_plasma_frequency_eV": 0.89, "highest_plasma_frequency_eV": 1.73, "resistivity_times_mean_free_path_along_best_axis_1e-16_ohm_m2": 39.9, "resistivity_times_mean_free_path_along_worst_axis_1e-16_ohm_m2": 121}, "structure": {"cell": {"a": 21.194, "b": 5.987, "c": 8.186, "beta": 107.33}, "sites": [["Ba", "4i", 0.0978, 0, 0.426], ["Ba", "4i", 0.1567, 0, 0.9569], ["Ba", "4i", 0.291, 0, 0.7044], ["Ba", "4i", 0.4722, 0, 0.2036], ["Au", "2a", 0, 0, 0], ["In", "4i", 0.3162, 0, 0.2937]], "relaxed_in": "r²SCAN", "starting_structure": "a calculated one from the Alexandria database"}, "ground_state": {"method": "r²SCAN", "program": "dft", "energy_above_hull_meV_per_atom": null, "magnetic_order": "antiferromagnetic"}, "notes_on_the_results": {"notes": ["The plasma frequency is 1.73 eV along b, 1.12 at 9° from a and 0.89 at 9° from the normal to the ab plane, with a root mean square of 1.29. On their own k-mesh, these sums have 0.64 states per eV and atom at the Fermi level.", "The resistivity times λ is 39.9 × 10⁻¹⁶ Ω m² along b, 82.1 at 10° from a and 121 at 10° from the normal to the ab plane, with a harmonic mean of 65.9.", "The remaining notes are on the crystal's structure and ground state.", "Each spin is spread over several atoms or lies between them. The spin density's absolute value adds up to 2.06 μB per formula unit, and the moments within atomic spheres, without their signs, to 0.25. The state that counts as parallel spins has a net moment of 0.65 μB per formula unit, though part of that state's own spin density is opposed, so that its absolute value adds up to 1.42. DFT often gives a metal weak moments that the real one lacks, so this one's may not be real.", "A further run with spin–orbit coupling ended with markedly other moments than the ground state's, which may or may not be the coupling's doing."]}, "run_times": {"this_property": ["r²SCAN single point with band energies, 2 runs (11 atoms, 200 k-points, spin-polarised): 12 min (bands at 57 k-points) and 15 min (bands at 128 k-points) on 4 vCPUs (Intel Xeon).", "r²SCAN single point with band energies, 3 runs (11 atoms, 200 k-points, spin-polarised): from 3.2 min (bands at 352 k-points) to 7.4 min (bands at 320 k-points) on 16 vCPUs (Intel Xeon), summing to 17 min.", "BoltzTraP2, band interpolation and Boltzmann transport, 3 runs (11 atoms, 16 bands): from 3 s (57 irreducible k-points) to 5 s (352 irreducible k-points) on 4 vCPUs (AMD EPYC), summing to 11 s.", "Together these used 6.3 vCPU-hours."]}}